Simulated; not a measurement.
{"formula": "Y2Ni3Si2", "space_group": "C2/m", "property": "optical response and colour of a metal", "method": {"name": "r²SCAN", "program": "dft", "known_error": "In our tests on 21 metals, its reflectance near 633 nm missed the measured one by 4 percentage points in the median, but by 19 to 28 in copper, TiN and AuAl₂, and in an earlier test by 38 in VN."}, "notes": ["The spectrum is that of independent particles, without local fields or spin–orbit coupling. The free electrons' damping isn't calculated, but taken as 0.1 eV. The transitions between bands are smeared by 0.1 eV, and their lifetimes, which would smooth peaks and dips, are left out.", "A reflectance is a flat surface's at normal incidence, and the colour is that of its mirror reflection in daylight. They and ε are means over polarisations. The film is free-standing and has that mean ε, and the sunlight is AM1.5G. The sphere is far smaller than the wavelength, and a value for a range is a mean over photon energy.", "The lowest plasmon is taken as the first energy at which ε₁ rises through zero with an ε₂ under 2, or under 5 if that zero is sharp. The strongest peak of energy loss can lie far higher. Over 8 eV ε₁ often grazes zero, so the plasmon can be many eV wide, and another zero could have counted. Its energy hasn't been tested against measurement."], "values": {"unscreened_plasma_energy_of_free_electrons_eV": 3.88, "least_unscreened_plasma_energy_over_polarisations_eV": 2.84, "polarisation_of_plasmon_and_onset": "in the direction in which the crystal conducts best", "lowest_plasmon_eV": 16.25, "interband_onset_eV": null, "reflectance_percent": {"450 nm": 43, "550 nm": 50, "633 nm": 53, "650 nm": 54}, "permittivity_at_633_nm": {"ε1": -2.3, "ε2": 17}, "interband_ε2": {"0.5 eV": 58, "0.75 eV": 37, "1 eV": 21, "1.25 eV": 19, "1.5 eV": 22, "2 eV": 16, "3 eV": 11, "5 eV": 7.0}, "plasmonic_quality_−ε1/ε2_at_633_nm": 0.13, "colour_CIELAB": {"L*": 76, "a*": 2, "b*": 8, "C*": 8}, "sunlight_absorbed_by_an_opaque_piece_percent": 45, "daylight_through_a_10_nm_film_percent": 32, "width_of_hyperbolic_range_eV": 0.0, "absorption_of_a_small_sphere_in_water_um2_per_um3": {"400 to 700 nm": 19, "700 to 1350 nm": 6.3}, "mean_interband_ε2_from_800_to_2500_nm": 29}, "structure": {"cell": {"a": 10.281, "b": 3.697, "c": 6.675, "beta": 117.51}, "sites": [["Y", "4i", 0.3677, 0, 0.2415], ["Ni", "2a", 0, 0, 0], ["Ni", "4i", 0.1451, 0, 0.4252], ["Si", "4i", 0.3569, 0, 0.7806]], "relaxed_in": "r²SCAN", "starting_structure": "a calculated one from the Alexandria database"}, "ground_state": {"method": "r²SCAN", "program": "dft", "energy_above_hull_meV_per_atom": 65, "magnetic_order": "none"}, "notes_on_the_results": {"notes": ["The free electrons' plasma energy is 3.88 eV (5.2 along b, 3.2 at 49° from a and 2.8 at 22° from c). The plasmon is given for light polarised in the direction in which the crystal conducts best. That polarisation's ε₁ first rises through zero at 2.40 eV, but with an ε₂ of 12 that is too damped to count as a plasmon. The lowest zero that is sharp, or has little loss, is the plasmon at 16.25 eV.", "For light polarised in the direction in which the crystal conducts best, the ε₂ of the transitions between bands is already over 1 at 0.3 eV, the lowest energy that is looked at, so no onset is given. A clear window, in which it stays under 1 just above the plasmon, is looked for only where the plasmon lies under 5 eV.", "At 633 nm, by axis, ε is −5.2 + 20i along c, −2.6 + 16i along b and 1.0 + 15i perpendicular to the bc plane. Depending on the polarisation, the reflectance runs from 47 to 59%, a contrast of 12 points.", "The absorption of a small sphere of it in water has no strong, clear peak between 0.5 and 5 eV, but rises to 52 μm² per μm³ by 5 eV. The sphere's plasmon needs ε₁ near −3.5 and a small ε₂.", "From 4.72 eV to 6.48 eV, ε₁ is negative for one polarisation and positive for another, and that is the widest of several such stretches. But to count as hyperbolic it has to be larger in size than ε₂ in both, and no such range is 0.05 eV wide. Within that stretch it comes nearest at 5.99 eV, where ε is −0.91 + 7.0i at 56° from a and 1.2 + 8.9i at 28° from c.", "The remaining notes are on the crystal's structure and ground state.", "Another structure of this formula, one built by analogy with a form of La₂Ni₃Si₂, in space group P2_1/c, lies 20 meV per atom below the crystal."]}, "run_times": {"this_property": ["r²SCAN single point with independent-particle optics (7 atoms, 576 k-points, 288-point k-mesh for the optics, 104 bands, k·p interpolation between the k-points): 1.9 min on 4 vCPUs (AMD EPYC)."]}}